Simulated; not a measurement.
{"property": "formation energy and charge levels of a defect in a 2D semiconductor or insulator", "host": "monolayer MoS₂ (2H)", "formula": "MoS2", "defect": "La on a site of S", "symbol": "La_S", "series": ["Atoms on a site of S, in monolayer MoS₂, with what is put in changing", "Monolayers with La on the site of an anion, with the host changing"], "method": "Plane-wave PAW DFT in our DFT code, on a free-standing monolayer that repeats only in its plane, with no symmetry and no vibrations. r²SCAN+rVV10 made 69 rough relaxations in a cell of 48 sites at one k-point, from different sites, remade bonds, random moves and net spins, and from the lowest neutral shapes among 120 relaxations in a learned potential. The search had no starts from the learned potential PET-MAD. In 3,051 other cases its starts gave a neutral form over 0.1 eV (4% of a typical gap) below the other first starts' in 1.0%, and such a form of another defect in 2.4%. That test covered only neutral states. r²SCAN+rVV10 relaxed the lowest few at each charge in the main cell of 108 sites at Γ, and HSE06, which has no dispersion here, relaxed the lowest few of those, and each charge's shape at the next. r²SCAN+rVV10 also tried HSE06's lowest. rev-vdW-DF2 relaxed only r²SCAN+rVV10's lowest, or failing that HSE06's. Each of these three functionals has its own lattice, which is held. Forces were brought under 0.025 eV/Å. The charges from −2 to +2 were tried. The screened hybrid is a single point on HSE06's structure. It is r²SCAN with a share of exact exchange that follows the sheet's calculated screening, from 6% at short range to 100% at long range. Spin–orbit coupling is only in the values that name it, which are single points with any moment along the normal. Each listed charge's lowest state in the main cell was tested by our DFT code's search for lower electronic states. A charged cell is corrected to a lone defect by our own form of the dielectric-slab correction (after Komsa and others, Phys. Rev. X 4, 031044), with r²SCAN+rVV10's static polarisabilities and the far atoms' potentials.", "lab_check_and_known_error": "This kind missed its lab check for levels, sites and ionisation energies, and passed it for the type of doping. The levels were measured by tunnelling in Mo and W dichalcogenides on substrates, while these sheets are free, and are themselves uncertain by 0.1 to 0.35 eV. With spin–orbit shifts added, HSE06's one-electron levels missed 21 measured depths by 0.30 eV on average (14% of the gap, against a mark of 10%), mostly by being shallower, and ordered 87% of clearly different pairs rightly. Its charge transition levels missed 12 by 0.29 eV (15%), the screened hybrid's by 0.27 (14%), and both ordered only 55% rightly. HSE06 had the measured type of doping in 24 of 26 cases, and the site, shape or spin in 10 of 14, some of them measured on thicker crystals, and two hosts' ionisation energies missed by 3% on average. Before doubtful measurements were set aside those were 25 of 29, 10 of 15 and, for three hosts, 6%. No formation energy was checked against a measurement. In r²SCAN+rVV10, and mostly in Mo and W dichalcogenides, a cell about twice as large moved formation energies and levels by 0.02 eV on average (under 1% of the mean energy or gap), though a shallow carrier's can move by 0.2. In that functional VASP repeated 49 formation energies to 0.02 eV on average (0.7% of their mean size), and 99 levels to under 0.01 eV (0.3% of the gap). In 59 cases from across this kind, a search with three times the starts found an HSE06 state that was over 0.1 eV lower (4% of a typical gap) at 10 of 195 charges, by up to 0.85 eV, though at none in a Mo or W dichalcogenide.", "definitions": "A defect counts as named while its guests stay near their sites and no other atom leaves its own by most of a bond. Other defects of the same atoms, such as swaps, weren't searched in full. Charge transition levels are thermodynamic, between the lowest shapes and spins found at each charge, and include the weakly screened energy of charging a sheet in vacuum. Of the band gaps, only the screened hybrid's and G₀W₀'s have that energy too, so a level just beyond another method's edge (a negative depth) can be inside a free sheet's gap. The screened hybrid's depths can be a few tenths of an eV too large, as its gap is mostly wider than G₀W₀'s and lacks spin–orbit coupling. A substrate or a dielectric would narrow the gap, and make donors and acceptors shallower. A carrier spreads over the cell if its mean weight on the outer half of the atoms is over 60% of that on all. A charge that is only such a carrier isn't counted, and a method that doesn't hold a charge has no value for its levels. A defect that is positive at mid-gap acts as a donor, and one that is negative as an acceptor, while a neutral one may still be a deep trap. There two charges are given where a level lies within 0.1 eV, and a neutral defect's spread carrier counts as given up. The screening length is 2π times the in-plane polarisability. One-electron levels are Kohn–Sham eigenvalues above that method's valence band, aligned by the far atoms with no charge correction. They're among the ten bands on either side of the last filled one, less those that spread over the cell. Without spin or spin–orbit coupling each holds two electrons. HSE06's solid reservoirs have r²SCAN+rVV10's cells, which are scaled to its own minimum unless they hold layers, chains or molecules. In a limit that is rich in one of the host's elements, the monolayer sets the other's, and no further compound is considered. A method in which the monolayer is unstable against its elements has no such limits. Heights count from the bent sheet, and nearest atoms are in Å from the defect's middle, with z along the normal. Moments are Hirshfeld's. A small v is a vacancy.", "notes": ["In HSE06 the level to the charge +2 lies well inside the valence band, and isn't listed.", "At the charge -2, r²SCAN+rVV10 didn't hold a further electron at the defect."], "host_values": {"lattice_constants_Å": {"HSE06": [3.15], "r²SCAN+rVV10": [3.172], "rev-vdW-DF2": [3.17]}, "bonds_in_HSE06_Å": {"Mo–S": [2.39]}, "band_gap_eV": {"HSE06": 2.22, "screened hybrid": 2.75, "r²SCAN+rVV10": 1.77, "rev-vdW-DF2": 1.73, "r²SCAN+rVV10 with spin–orbit coupling": 1.73, "G₀W₀ from r²SCAN, on HSE06's structure": 2.49}, "valence_band_from_the_vacuum_eV": {"HSE06": -6.38, "screened hybrid": -6.66, "r²SCAN+rVV10": -6.16, "rev-vdW-DF2": -6.16, "r²SCAN+rVV10 with spin–orbit coupling": -6.12}, "static_screening_length_in_r²SCAN+rVV10_Å": 42.2, "formation_energy_eV_per_formula_unit": {"HSE06": -2.92, "r²SCAN+rVV10": -2.78, "rev-vdW-DF2": -2.68}}, "formation_energy_when_neutral_eV": {"from double-hcp La and α-S": {"HSE06": 0.41, "r²SCAN+rVV10": 0.46, "rev-vdW-DF2": 0.68}, "on the two limits": "They are lower bounds, since a guest's own compounds with the host's elements may form first, which can raise them by several eV.", "Mo-rich, with La from double-hcp La": {"HSE06": -1.05, "r²SCAN+rVV10": -0.93, "rev-vdW-DF2": -0.66}, "S-rich, with La from double-hcp La": {"HSE06": 0.41, "r²SCAN+rVV10": 0.46, "rev-vdW-DF2": 0.68}}, "charge_with_the_Fermi_level_at_mid_gap": {"HSE06": "0", "screened hybrid": "0", "r²SCAN+rVV10": "0", "rev-vdW-DF2": "0"}, "charges_stable_within_the_gap": {"HSE06": [1, 0, -1], "screened hybrid": [1, 0, -1]}, "charge_transition_levels": [{"transition": "(+1/0)", "from_the_vacuum_eV": {"HSE06": -5.65, "screened hybrid": -5.61, "r²SCAN+rVV10": -5.65, "rev-vdW-DF2": -5.75, "r²SCAN+rVV10 with spin–orbit coupling": -5.64}, "above_the_valence_band_eV": {"HSE06": 0.73, "screened hybrid": 1.05, "r²SCAN+rVV10": 0.51, "rev-vdW-DF2": 0.41, "r²SCAN+rVV10 with spin–orbit coupling": 0.48}, "below_the_conduction_band_eV": {"HSE06": 1.49, "screened hybrid": 1.7, "r²SCAN+rVV10": 1.25, "rev-vdW-DF2": 1.32, "r²SCAN+rVV10 with spin–orbit coupling": 1.25}}, {"transition": "(0/-1)", "from_the_vacuum_eV": {"HSE06": -4.63, "screened hybrid": -4.59, "r²SCAN+rVV10": -4.63, "rev-vdW-DF2": -4.73, "r²SCAN+rVV10 with spin–orbit coupling": -4.63}, "above_the_valence_band_eV": {"HSE06": 1.75, "screened hybrid": 2.07, "r²SCAN+rVV10": 1.53, "rev-vdW-DF2": 1.43, "r²SCAN+rVV10 with spin–orbit coupling": 1.49}, "below_the_conduction_band_eV": {"HSE06": 0.48, "screened hybrid": 0.68, "r²SCAN+rVV10": 0.24, "rev-vdW-DF2": 0.3, "r²SCAN+rVV10 with spin–orbit coupling": 0.24}}], "agreement_of_the_methods": "HSE06, r²SCAN+rVV10 and rev-vdW-DF2 agree on the sign of the formation energy from the elements, and span 0.27 eV, or 40% of the largest. HSE06, screened hybrid, r²SCAN+rVV10 and rev-vdW-DF2 agree on its charge at mid-gap. From the vacuum, the 4 functionals' (+1/0) levels span 0.14 eV, or 6% of HSE06's gap. From the vacuum, the 4 functionals' (0/-1) levels span 0.14 eV, or 6% of HSE06's gap.", "states": [{"charge": 1, "method": "HSE06", "net_spin_μB": 2, "structure": "One La lies 0.94 Å outwards from a site of S, with 6 S at 3.15 (×3) and 3.16 (×3) Å and 3 Mo at 3.16 Å.", "largest_moments_μB": ["Mo 0.48", "Mo 0.48", "Mo 0.48", "La 0.35"], "Bader_charges_e": ["La +1.68"], "one_electron_levels_in_the_gap_eV": {"HSE06": ["0.15 (×2): up, filled, 61% on Mo, 27% on S, 12% on La", "1.40 (×2): down, empty, 55% on Mo, 25% on S, 20% on La"], "r²SCAN+rVV10 with spin–orbit coupling": ["0.16 (×2): filled", "0.93 (×2): empty"]}, "charge_correction_eV": 0.97, "nearest_atoms": ["La 0.00 0.00 2.36", "Mo -0.01 -1.79 -0.24", "Mo -1.56 0.89 -0.24", "Mo 1.54 0.89 -0.24", "S -3.02 -0.01 1.44", "S 1.50 -2.61 1.44", "S -1.52 -2.61 1.44", "S -1.51 2.61 1.44", "S 3.01 -0.01 1.44", "S 1.50 2.61 1.44", "S -0.01 0.00 -1.80"], "next_states_found": [{"higher_by_eV": {"HSE06": 0.12}, "net_spin_μB": 0, "structure": "One La lies 0.95 Å outwards and 0.19 Å sideways from a site of S, with 6 S at 3.02 (×2), 3.14 (×2) and 3.33 (×2) Å and 5 Mo at 3.08, 3.21 (×2) and 4.30 (×2) Å. Its moments are opposed (a broken-symmetry state), so this isn't a true gap between multiplets."}, {"higher_by_eV": {"HSE06": 0.17}, "net_spin_μB": 0, "structure": "One La lies 0.96 Å outwards and 0.33 Å sideways from a site of S, with 6 S at 2.94 (×2), 3.12 (×2) and 3.48 (×2) Å and 5 Mo at 3.04, 3.25 (×2) and 4.25 (×2) Å."}]}, {"charge": 0, "method": "HSE06", "net_spin_μB": 1, "structure": "One La lies 0.85 Å outwards and 0.13 Å sideways from a site of S, with 6 S at 3.03 (×2), 3.17 (×2) and 3.24 (×2) Å and 4 Mo at 3.06 (×2), 3.14 and 4.22 Å.", "largest_moments_μB": ["Mo 0.56", "La 0.16", "Mo 0.12", "Mo 0.11", "Mo -0.06", "Mo -0.05"], "Bader_charges_e": ["La +1.56"], "one_electron_levels_in_the_gap_eV": {"HSE06": ["0.50: up, filled, 60% on Mo, 26% on S, 14% on La", "0.60: up, filled, 59% on Mo, 25% on S, 16% on La", "0.75: down, filled, 58% on Mo, 25% on S, 17% on La", "1.70: down, empty, 56% on Mo, 25% on S, 19% on La"], "r²SCAN+rVV10 with spin–orbit coupling": ["0.51: filled", "0.62: filled", "0.73: filled", "1.21: empty"]}, "nearest_atoms": ["La 0.00 0.00 2.28", "Mo -0.01 -1.91 -0.21", "Mo -1.60 0.75 -0.23", "Mo 1.59 0.75 -0.23", "S 1.52 -2.73 1.45", "S -1.53 -2.73 1.45", "S -1.53 2.48 1.45", "S 1.52 2.48 1.45", "S -3.06 -0.14 1.45", "S 3.04 -0.14 1.45", "S -0.01 -0.12 -1.76"]}, {"charge": -1, "method": "HSE06", "net_spin_μB": 0, "structure": "One La lies 0.77 Å outwards from a site of S, with 6 Mo at 3.03 (×3) and 4.31 (×3) Å and 6 S at 3.13 Å.", "Bader_charges_e": ["La +1.44"], "one_electron_levels_in_the_gap_eV": {"HSE06": ["0.07: filled, 61% on Mo, 36% on S", "0.21: filled, 51% on Mo, 36% on S, 13% on La", "0.99 (×2): filled, 59% on Mo, 24% on S, 17% on La"], "r²SCAN+rVV10 with spin–orbit coupling": ["0.00 (×2): filled", "0.11 (×2): filled", "0.25 (×2): filled", "0.99 (×4): filled"]}, "charge_correction_eV": 0.63, "nearest_atoms": ["La 0.00 0.00 2.20", "Mo 0.00 -1.83 -0.22", "Mo -1.58 0.91 -0.22", "Mo 1.58 0.91 -0.22", "S -1.52 2.63 1.45", "S 1.52 -2.63 1.44", "S 3.04 0.00 1.45", "S 1.52 2.63 1.45", "S -3.04 0.00 1.45", "S -1.52 -2.63 1.45", "S 0.00 0.00 -1.74"]}], "run_times": ["r²SCAN+rVV10 single point in our DFT code (48 atoms): 16 s on 4 vCPUs (AMD EPYC).", "r²SCAN+rVV10 rough relaxations of the search, up to eight in turn, in our DFT code, 17 runs (48 atoms): 52 to 8,529 s each on 4 vCPUs (AMD EPYC 9755).", "relaxations with a learned potential, and not DFT (48 atoms): 4 s on one shared H100.", "r²SCAN+rVV10 single point in our DFT code, 6 runs (108 atoms): 25 to 118 s each on 16 vCPUs (AMD EPYC, AMD EPYC 9755, Intel Xeon 6975P-C).", "r²SCAN+rVV10 relaxation in our DFT code, 7 runs (108 atoms): 65 to 205 s each on 16 vCPUs (AMD EPYC 9755, Intel Xeon 6975P-C, Intel Xeon Platinum 8488C).", "HSE06 single point in our DFT code (108 atoms): 13 s on one H200.", "HSE06 relaxation in our DFT code, 10 runs (108 atoms): 12 to 32 s each on one H100.", "HSE06 search for a lower electronic state in our DFT code, 4 runs (108 atoms): 32 to 37 s each on one H100.", "r²SCAN+rVV10 search for a lower electronic state in our DFT code, 5 runs (108 atoms): 319 to 735 s each on 16 vCPUs (AMD EPYC 9755, Intel Xeon Platinum 8259CL).", "screened hybrid single point in our DFT code (108 atoms): 22 s on one H200.", "screened hybrid single point with a search for a lower electronic state in our DFT code, 4 runs (108 atoms): 34 to 81 s each on one H100.", "rev-vdW-DF2 single point in our DFT code (108 atoms): 21 s on 16 vCPUs (AMD EPYC).", "rev-vdW-DF2 relaxation with a search for a lower electronic state in our DFT code, 4 runs (108 atoms): 90 to 396 s each on 16 vCPUs (AMD EPYC 9755).", "r²SCAN+rVV10 spin–orbit single point in our DFT code (108 atoms): 10 s on one H200.", "r²SCAN+rVV10 spin–orbit single point with a search for a lower electronic state in our DFT code, 4 runs (108 atoms): 17 to 34 s each on one H100."]}